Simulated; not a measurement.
{"material": "amorphous SiO₂/largely crystalline HfO₂ with an oxide layer of Mg", "family": "dipole layers between amorphous silica and largely crystalline hafnia", "design": {"dopant": "Mg", "codopant": null, "share": 50}, "added_cations_1e14_per_cm2": {"Mg": 7.26}, "method": "Learned potentials made this structure. NEP89 quenched the two films, and PET-MAD relaxed them, and then, with every mass set to 25 u, melted the middle of the stack at 5000 K, held it at 3200 K for 4.5 ps, cooled it to 1400 K in 9 ps and then to 100 K, and relaxed it. r²SCAN at 500 eV (PAW, Γ point, dipole correction) then relaxed it for up to 12 steps, towards 0.12 eV/Å. Atoms tagged 0 stayed where the potentials put them, and those tagged 2 moved as one body. A threshold shift is the vacuum step of a blank, which is the same stack with a layer of HfO₂, less this stack's.", "check_against_measurements": "This method missed its check: for six elements, differences between mean shifts were 0.32 V off, where 0.25 was allowed and predicting no change gives 0.44. That supports a large change's direction, and not its size. The other quantities are unchecked.", "limits": "There is no silicon channel, gate metal or fixed charge, and the layer was put at the interface by hand. The potentials have no explicit long-range electrostatics. PET-MAD's energies favour large dipoles more than r²SCAN's do, so it probably exaggerates differences between layers. The slab's free faces can set its gap.", "note": "This is one small glass. Its step scatters by about 0.8 V from glass to glass, so only the mean of many is a prediction. A state's shares are as the DFT code divides it among the atoms, and another division would give other shares.", "caution": "Some of these results are doubtful; see the notes after them.", "zero_of_the_shifts": "The blank only adds HfO₂ to HfO₂, which should shift nothing, yet its vacuum step lies 0.26 ± 0.05 V from that of the stack with no layer, for an unknown cause. So the zero of these shifts is unsure by about that much, and those from the blank were mostly more negative than the measured ones.", "threshold_shift_of_all_cells_V": {"mean": -0.404, "standard_error": 0.085, "cells": 128, "mean_from_the_stack_with_no_layer": -0.139}, "r2SCAN": {"vacuum_step_hafnia_less_silica_eV": 0.034, "slab_gap_eV": 3.819, "highest_filled_state_shares": {"O": 0.94, "Si": 0.0, "Hf": 0.04, "Mg": 0.02}, "lowest_empty_state_shares": {"O": 0.68, "Si": 0.25, "Hf": 0.01, "Mg": 0.07}, "threshold_shift_V": -1.711, "largest_force_left_eV_per_angstrom": 0.678, "dopants": {"Mg": {"effective_coordination_number": 3.93, "oxygen_bond_angstrom": 1.989, "share_of_its_oxygens_on_Si": 0.52, "share_of_its_oxygens_on_Hf": 0.57}}, "Si_O_Si_bridges": 42, "oxygens_on_one_Si": 12, "O_O_bonds": 0}, "structure_from_the_learned_potentials": {"cell_angstrom": [10.5, 10.5, 28.0], "elements": "O O O O Si O O Si Si Si O O Si O O O O Si Si O O O O O Si Si O Si O O O O O Si Si Si O Si Si Si Si O O O O O O Si O O O O O O O O O O Si Si Si O O Si O O Si O O O Si O O O Hf O O Hf O O O Hf O O Hf O Hf Hf O O O O Hf Hf Hf O O O Hf Hf O O O O O O O Hf Hf Hf Hf O O Hf Hf O O O O Hf O O Hf Hf O Hf O Hf O O O Hf O O O O O O Hf O O O O O O Mg O O O Mg O Mg Mg O Mg O Mg O Mg Mg", "tags": "0100101111100111011011101001101010000000011100100110101000010000011011102121121212222122211211122112222222111111122211111211211212121212222212111111111111111111", "positions_angstrom": [[6.782, 2.084, 7.418], [9.738, 8.593, 10.89], [2.41, 1.189, 8.215], [6.141, 0.869, 5.178], [9.055, 3.846, 12.257], [6.708, 7.78, 6.447], [4.889, 7.521, 12.159], [9.614, 0.802, 11.826], [10.002, 4.843, 9.733], [4.488, 9.071, 12.712], [2.607, 3.056, 12.31], [4.824, 8.987, 5.299], [7.979, 6.825, 6.865], [0.425, 0.101, 12.419], [4.618, 6.094, 9.903], [0.859, 4.25, 10.282], [10.348, 5.186, 8.1], [2.694, 0.262, 9.587], [8.811, 7.647, 9.773], [9.706, 1.882, 7.821], [1.984, 1.196, 10.629], [8.042, 7.789, 13.056], [9.533, 6.306, 10.216], [5.014, 4.557, 7.615], [5.336, 0.746, 10.943], [10.426, 5.354, 6.485], [1.465, 5.712, 6.033], [7.688, 4.813, 14.879], [2.101, 9.293, 9.291], [2.702, 5.34, 8.311], [7.557, 4.182, 16.405], [10.083, 3.88, 5.928], [9.479, 2.284, 12.462], [9.359, 0.531, 8.655], [7.016, 2.098, 5.805], [4.957, 0.007, 5.907], [5.346, 5.989, 5.357], [6.513, 0.741, 8.275], [1.21, 9.049, 7.939], [5.143, 7.518, 5.966], [9.977, 2.309, 6.274], [8.806, 4.001, 10.604], [8.3, 10.37, 12.181], [7.834, 4.096, 13.391], [9.336, 6.486, 5.989], [7.905, 10.429, 8.294], [4.225, 0.115, 9.946], [2.366, 6.455, 7.184], [0.948, 1.643, 5.939], [5.595, 10.071, 12.009], [6.414, 1.172, 9.834], [7.331, 5.355, 7.054], [3.866, 9.81, 17.501], [8.602, 1.874, 5.465], [3.8, 3.584, 9.907], [1.222, 7.476, 7.729], [6.362, 3.542, 5.405], [3.753, 7.246, 6.83], [2.174, 0.802, 6.619], [4.047, 6.29, 11.46], [5.979, 4.816, 6.335], [10.334, 9.829, 8.214], [5.356, 10.391, 7.504], [4.13, 4.898, 8.932], [1.809, 9.721, 6.591], [2.483, 6.487, 11.672], [4.01, 3.399, 11.625], [3.577, 0.885, 5.799], [9.592, 0.939, 10.184], [4.95, 2.089, 11.766], [8.297, 8.799, 11.832], [8.545, 7.534, 8.185], [7.656, 5.584, 20.995], [6.116, 9.384, 18.587], [2.404, 6.703, 21.292], [1.035, 9.824, 17.714], [2.378, 1.625, 19.119], [9.406, 1.452, 21.293], [5.865, 6.84, 19.162], [7.654, 8.11, 20.803], [9.231, 4.174, 18.584], [4.154, 4.119, 22.392], [4.146, 2.863, 20.809], [5.904, 8.076, 22.755], [2.404, 1.454, 21.293], [6.026, 4.213, 18.576], [5.906, 6.702, 21.287], [4.153, 9.368, 22.39], [2.407, 5.269, 22.822], [0.627, 1.895, 17.101], [10.48, 7.423, 16.873], [0.651, 8.11, 20.806], [7.625, 8.144, 18.744], [0.75, 8.863, 15.44], [4.136, 3.234, 18.633], [5.907, 5.268, 22.815], [0.652, 2.86, 20.811], [9.179, 9.411, 18.623], [2.434, 0.78, 17.188], [5.905, 1.452, 21.292], [9.405, 2.824, 22.763], [2.402, 8.076, 22.761], [5.904, 0.016, 22.818], [2.405, 0.018, 22.819], [4.154, 0.337, 20.999], [7.654, 2.86, 20.807], [2.135, 4.996, 14.495], [9.37, 5.697, 17.213], [7.612, 2.848, 18.636], [0.678, 3.238, 18.663], [4.34, 8.2, 18.645], [0.446, 8.008, 13.685], [2.414, 4.175, 18.946], [0.654, 9.365, 22.39], [7.655, 9.364, 22.388], [9.405, 0.015, 22.82], [4.137, 1.901, 17.115], [2.411, 7.387, 19.019], [7.623, 6.854, 17.212], [9.532, 0.504, 17.41], [9.446, 6.842, 19.157], [7.655, 0.335, 21.001], [2.363, 5.581, 16.236], [5.886, 5.657, 17.118], [9.404, 8.073, 22.758], [0.536, 8.172, 18.681], [2.319, 7.548, 15.858], [7.656, 4.118, 22.388], [5.853, 1.779, 19.234], [9.404, 5.267, 22.817], [9.051, 5.687, 15.119], [0.655, 4.116, 22.394], [3.001, 9.601, 12.415], [5.904, 2.827, 22.76], [2.243, 10.289, 15.327], [0.655, 0.333, 21.0], [0.657, 5.582, 21.001], [2.403, 2.827, 22.765], [9.407, 6.701, 21.288], [4.146, 8.112, 20.805], [9.452, 1.732, 19.193], [4.154, 5.586, 21.0], [4.983, 8.861, 14.235], [0.703, 4.785, 17.104], [9.652, 10.027, 15.717], [9.655, 6.624, 13.554], [7.454, 8.191, 10.523], [4.566, 4.839, 12.104], [4.756, 7.338, 16.875], [3.779, 8.792, 15.758], [6.346, 5.759, 14.907], [2.121, 1.014, 12.6], [1.18, 8.69, 12.046], [4.084, 4.711, 16.944], [1.888, 2.861, 9.681], [10.161, 4.942, 12.671], [1.621, 4.864, 12.645], [7.646, 1.313, 17.303], [6.271, 7.374, 13.868], [5.643, 0.577, 17.719]]}, "structure_after_r2SCAN": {"cell_angstrom": [10.5, 10.5, 28.0], "elements": "O O O O Si O O Si Si Si O O Si O O O O Si Si O O O O O Si Si O Si O O O O O Si Si Si O Si Si Si Si O O O O O O Si O O O O O O O O O O Si Si Si O O Si O O Si O O O Si O O O Hf O O Hf O O O Hf O O Hf O Hf Hf O O O O Hf Hf Hf O O O Hf Hf O O O O O O O Hf Hf Hf Hf O O Hf Hf O O O O Hf O O Hf Hf O Hf O Hf O O O Hf O O O O O O Hf O O O O O O Mg O O O Mg O Mg Mg O Mg O Mg O Mg Mg", "tags": "0100101111100111011011101001101010000000011100100110101000010000011011102121121212222122211211122112222222111111122211111211211212121212222212111111111111111111", "positions_angstrom": [[6.782, 2.084, 7.418], [9.624, 8.58, 10.726], [2.41, 1.189, 8.215], [6.141, 0.869, 5.178], [9.053, 3.733, 12.122], [6.708, 7.78, 6.447], [5.006, 7.595, 11.941], [9.646, 0.742, 11.799], [9.992, 4.874, 9.71], [4.65, 9.05, 12.577], [2.57, 3.227, 12.143], [4.824, 8.987, 5.299], [7.979, 6.825, 6.865], [0.388, -0.07, 12.406], [4.732, 6.1, 9.812], [0.919, 4.569, 10.303], [10.348, 5.186, 8.1], [2.655, 0.311, 9.586], [8.668, 7.611, 9.768], [9.706, 1.882, 7.821], [1.965, 1.132, 10.737], [8.054, 7.924, 12.992], [9.219, 6.193, 10.233], [5.014, 4.557, 7.615], [5.318, 0.84, 10.912], [10.426, 5.354, 6.485], [1.465, 5.712, 6.033], [7.392, 4.83, 14.446], [2.096, 9.303, 9.31], [2.702, 5.34, 8.311], [7.184, 4.215, 15.956], [10.083, 3.88, 5.928], [9.571, 2.225, 12.437], [9.359, 0.531, 8.655], [7.016, 2.098, 5.805], [4.957, 0.007, 5.907], [5.346, 5.989, 5.357], [6.513, 0.741, 8.275], [1.21, 9.049, 7.939], [5.143, 7.518, 5.966], [9.977, 2.309, 6.274], [8.942, 3.799, 10.449], [8.257, 10.429, 12.056], [7.684, 3.994, 13.042], [9.336, 6.486, 5.989], [7.905, 10.429, 8.294], [4.198, 0.216, 9.926], [2.366, 6.455, 7.184], [0.948, 1.643, 5.939], [5.663, 10.147, 11.91], [6.407, 1.238, 9.808], [7.331, 5.355, 7.054], [3.555, 10.055, 16.936], [8.602, 1.874, 5.465], [3.833, 3.606, 9.913], [1.222, 7.476, 7.729], [6.362, 3.542, 5.405], [3.753, 7.246, 6.83], [2.174, 0.802, 6.619], [4.184, 6.343, 11.359], [5.979, 4.816, 6.335], [10.334, 9.829, 8.214], [5.356, 10.391, 7.504], [4.13, 4.898, 8.932], [1.809, 9.721, 6.591], [2.604, 6.572, 11.465], [4.061, 3.495, 11.617], [3.577, 0.885, 5.799], [9.655, 0.936, 10.168], [4.959, 2.157, 11.793], [8.222, 8.867, 11.716], [8.545, 7.534, 8.185], [7.448, 5.887, 20.3], [5.891, 9.629, 17.738], [2.197, 7.006, 20.597], [0.8, 10.182, 17.045], [2.204, 1.954, 18.433], [9.199, 1.754, 20.598], [5.715, 7.148, 18.472], [7.446, 8.413, 20.108], [9.018, 4.487, 17.927], [3.947, 4.422, 21.697], [3.938, 3.166, 20.114], [5.697, 8.378, 22.06], [2.196, 1.757, 20.598], [5.827, 4.485, 18.126], [5.699, 7.004, 20.592], [3.946, 9.671, 21.695], [2.2, 5.572, 22.127], [0.446, 2.252, 16.416], [10.104, 7.833, 16.157], [0.444, 8.412, 20.111], [7.43, 8.492, 18.047], [0.505, 9.157, 14.681], [3.957, 3.442, 17.972], [5.7, 5.57, 22.12], [0.445, 3.163, 20.116], [8.986, 9.735, 17.966], [2.233, 1.105, 16.54], [5.698, 1.755, 20.597], [9.198, 3.127, 22.068], [2.194, 8.379, 22.066], [5.697, 0.319, 22.123], [2.198, 0.321, 22.124], [3.946, 0.64, 20.305], [7.446, 3.162, 20.113], [2.192, 5.395, 14.234], [9.199, 6.045, 16.631], [7.414, 3.109, 17.939], [0.465, 3.579, 17.984], [4.109, 8.467, 18.01], [0.425, 7.876, 13.193], [2.243, 4.498, 18.165], [0.447, 9.668, 21.695], [7.448, 9.667, 21.694], [9.198, 0.317, 22.125], [3.972, 2.122, 16.405], [2.178, 7.605, 18.34], [7.32, 7.285, 16.376], [9.362, 0.809, 16.724], [9.205, 7.176, 18.457], [7.448, 0.638, 20.306], [2.344, 6.004, 15.97], [5.679, 5.827, 16.639], [9.196, 8.376, 22.063], [0.337, 8.499, 17.95], [1.969, 7.971, 15.466], [7.449, 4.421, 21.693], [5.654, 2.012, 18.52], [9.196, 5.57, 22.122], [8.753, 5.708, 14.67], [0.448, 4.419, 21.7], [3.113, 9.498, 12.338], [5.696, 3.13, 22.065], [2.126, 10.627, 14.651], [0.448, 0.636, 20.305], [0.449, 5.885, 20.306], [2.196, 3.13, 22.07], [9.199, 7.004, 20.593], [3.939, 8.415, 20.111], [9.255, 2.049, 18.487], [3.946, 5.889, 20.306], [5.098, 8.949, 14.116], [0.507, 5.26, 16.572], [9.418, 10.315, 15.034], [9.55, 6.594, 13.174], [7.319, 8.225, 10.468], [4.652, 4.917, 12.067], [4.298, 7.38, 16.336], [3.502, 9.058, 15.209], [6.138, 5.861, 14.46], [2.129, 0.773, 12.739], [1.514, 8.371, 11.693], [4.007, 4.827, 16.363], [1.821, 2.97, 10.301], [10.123, 4.839, 12.572], [1.578, 5.03, 12.486], [7.463, 1.534, 16.619], [6.632, 7.709, 14.322], [5.497, 0.862, 16.96]]}, "notes_on_the_results": {"known_limit": "The melt's height was fixed by an assumed volume for each oxide, mostly near its crystal's, so the added thickness largely repeats that input, and says little about which volumes suit a glass. Also, the blank's own HfO₂ opens about two Si–O–Si bridges a cell, and leaves about four more oxygens on one Si, so a gain in bridges against the blank needn't mean that a layer makes any. "}, "run_times": ["melt and quench of 2 cells with the learned potential PET-MAD, 64 runs (160 atoms): 1,959 to 4,689 s each on 4 vCPUs (AMD EPYC, Intel Xeon).", "r²SCAN relaxation, 128 runs (160 atoms): 95 to 532 s each on 16 vCPUs (AMD EPYC, Intel Xeon).", "HSE06 single point, 4 runs (160 atoms): 400 to 609 s each on 16 vCPUs (AMD EPYC, Intel Xeon)."]}